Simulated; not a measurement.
{"formula": "Pt2SeS", "space_group": "P-4m2", "property": "electronic permittivity and Born charges", "method": {"name": "HSE06 perturbation theory, with the ions held, on the structure from r²SCAN", "program": "dft", "known_error": "In our tests of HSE06 on 19 crystals without moments, the electronic permittivity was typically 2% from the measured one, and at worst 35% too low."}, "notes": ["The indices and the reflectance, at normal incidence, hold well below the gap and above the vibrations, and the polarisability is by Clausius and Mossotti's relation. A single permittivity is a mean over directions, and the single index and the reflectance follow from the mean electronic permittivity. The principal indices are listed lowest first, and the birefringence is their spread.", "Tensors have x along a and y in the plane of a and b, and a Born tensor is that of the atom at its site's listed position, with a row for each direction of the field.", "The structure's stability wasn't tested in HSE06.", "The values leave out spin–orbit coupling."], "caution": "Some of these results are doubtful; see the notes after them.", "structure": {"cell": {"a": 3.58, "c": 6.277}, "sites": [["Pt", "2g", 0, 0.5, 0.26], ["Se", "1a", 0, 0, 0], ["S", "1d", 0, 0, 0.5]], "relaxed_in": "r²SCAN", "starting_structure": "a calculated one, made by putting other elements into a structure from the Materials Project or the Crystallography Open Database and relaxing it with the learned potential PET-OMat"}, "values": {"electronic_permittivity": 10.9, "refractive_index": 3.3, "principal_refractive_indices": [3.084, 3.084, 3.691], "birefringence": 0.607, "reflectance_below_the_gap": 0.286, "electronic_polarisability_Å3_per_formula_unit": 14.7, "electronic_permittivity_tensor": [[9.51, 0, 0], [0, 9.51, 0], [0, 0, 13.6]], "born_charges_e": [{"site": "Pt", "mean": -0.44, "tensor": [[-1.8, 0, 0], [0, 0.84, 0], [0, 0, -0.37]]}, {"site": "Se", "mean": 0.64, "tensor": [[0.76, 0, 0], [0, 0.76, 0], [0, 0, 0.39]]}, {"site": "S", "mean": 0.25, "tensor": [[0.2, 0, 0], [0, 0.2, 0], [0, 0, 0.35]]}]}, "ground_state": {"method": "r²SCAN", "program": "dft", "energy_above_hull_meV_per_atom": 23, "magnetic_order": "none"}, "notes_on_the_results": {"notes": ["Where the gap without exact exchange is narrow or closed, as it is here, HSE06's electronic permittivity can be far off.", "The remaining notes are on the crystal's structure and ground state.", "At its size, the gap in r²SCAN is typically 20 to 40% too narrow, by our tests, and can be under half the real one."]}, "run_times": {"this_property": ["HSE06 single point (4 atoms, 100 k-points): 12 s on 16 vCPUs (AMD EPYC).", "HSE06 DFPT permittivity and Born charges with their ground state (4 atoms, 100 k-points, 1,152-point k-mesh for the field's response in a reduced basis, 32-point k-mesh for the exact exchange in that response): 8.1 min on 16 vCPUs (AMD EPYC).", "Together these used 2.2 vCPU-hours."]}}